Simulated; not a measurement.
{"formula": "HoCrO3", "space_group": "Pnma", "property": "electric field gradients and quadrupole couplings", "method": {"name": "r²SCAN+U (U = 1 eV on Cr)", "program": "our DFT code", "known_error": "In our tests on 74 crystals, none a known magnet or with a U, 83 quadrupole couplings lay typically 10% from the measured ones, but small ones can be far off, and in four salts with nearly degenerate d orbitals Fe's Mössbauer splittings were mostly 1.6 to 3 times too large."}, "notes": ["The gradients are for atoms at rest. Vzz is the tensor's principal value of largest size. A coupling is the size of eQVzz/h, for the isotope's tabulated quadrupole moment Q (Stone, IAEA, INDC(NDS)-0833, 2021). A site's number counts its element's sites in the structure's order.", "The gradients are those of the magnetic state, whose order, uneven filling of the orbitals or slight distortion can give a site a gradient or an asymmetry that the structure's symmetry forbids. Where it makes a site's atoms differ, the largest is given. An NQR line leaves out the hyperfine field of that order, which would split it.", "Any hyperfine field from the 4f moments of Ho is left out.", "The remaining notes are on the crystal's structure and ground state.", "Ho is calculated as trivalent, with its 4f electrons held in the core, so their moment and levels are left out. Its PAW file is pslibrary's, regenerated with an added f projector that was set by agreement with VASP.", "In our tests on oxides, the gap in r²SCAN with a U missed measured ones by 0.5 eV on average, and was about as often too wide as too narrow.", "r²SCAN+U can choose the wrong magnetic order, or give one to a crystal that really has none."], "caution": "The crystal's structure or ground state is in some doubt; see the notes after the results.", "values": {"sites": {"Ho": {"Vzz_1e21_V_per_m2": null}, "Cr": {"Vzz_1e21_V_per_m2": 0.91, "asymmetry": 0.58, "isotope": "53Cr", "quadrupole_coupling_size_MHz": 3.29, "highest_NQR_line_MHz": 1.73}, "O1": {"Vzz_1e21_V_per_m2": 4.8, "asymmetry": 0.28, "Vzz_axis": "along b", "isotope": "17O", "quadrupole_coupling_size_MHz": 2.97, "highest_NQR_line_MHz": 0.877}, "O2": {"Vzz_1e21_V_per_m2": 4.82, "asymmetry": 0.45, "Vzz_axis": "at 19° to its shortest bond (to Cr)", "isotope": "17O", "quadrupole_coupling_size_MHz": 2.99, "highest_NQR_line_MHz": 0.864}}}, "structure": {"cell": {"a": 5.524, "b": 7.515, "c": 5.211}, "sites": [["Ho", "4c", 0.0696, 0.25, 0.4807], ["Cr", "4a", 0, 0, 0], ["O", "4c", 0.462, 0.25, 0.6103], ["O", "8d", 0.1972, 0.556, 0.692]], "relaxed_in": "r²SCAN+U (U = 1 eV on Cr)", "starting_structure": "a calculated one from the Materials Project"}, "ground_state": {"method": "r²SCAN+U", "program": "our DFT code", "energy_above_hull_meV_per_atom": 0, "magnetic_order_without_4f_moments": "antiferromagnetic"}, "notes_on_the_results": {"notes": ["In 10²¹ V/m², Vzz comes out as −16.2 (asymmetry 0.37) at Ho. That isn't given as a value, since the 4f electrons are frozen as a round shell, which leaves out their own gradient.", "By Löwdin's projections, O1's p orbital along the axis of Vzz holds 1.61 electrons, and the two across it 1.71 each on average; O2's p orbital along the axis of Vzz holds 1.61 electrons, and the two across it 1.71 each on average. These counts move charge from anions to cations, so they compare only between sites with like neighbours, and to about 0.03 electron. In our tests an imbalance of under 0.2 electron followed the gradient poorly.", "The remaining notes are on the crystal's structure and ground state.", "Learned potentials relaxed some other structures of this formula and put them higher, and DFT didn't calculate them, so one may still be lower."]}, "run_times": {"this_property": ["Our DFT code, r²SCAN+U single point with electric field gradients (20 atoms, 200 k-points, spin-polarised): 24 s on 16 vCPUs (AMD EPYC).", "Our DFT code, r²SCAN+U single point (20 atoms, 200 k-points, spin-polarised): 33 s on 16 vCPUs (AMD EPYC).", "Together these used 15 vCPU-minutes."]}}